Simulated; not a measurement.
{"formula": "CaRhF6", "space_group": "P312", "property": "Bader charges", "method": {"name": "r²SCAN, with Bader's analysis of the density", "program": "our DFT code", "known_error": "In our tests on over 100 crystals, our DFT code's and VASP's mean charges of an element differed by 0.01 e in the median, and by about 0.3 e at most, in perchlorates, where our DFT code's match a calculation with all the electrons."}, "notes": ["A Bader charge is not an oxidation state: in a salt it's usually smaller, and in an alloy it also counts how the atoms share the space.", "Our own script averages the atoms' charges, and gives any maximum of the density on a bond between two like atoms of a non-metal or metalloid to those atoms.", "The remaining notes are on the crystal's structure and ground state.", "r²SCAN can choose the wrong magnetic order, or give one to a crystal that really has none."], "caution": "The crystal's structure or ground state is in some doubt; see the notes after the results.", "structure": {"cell": {"a": 5.153, "c": 4.983}, "sites": [["Ca", "1a", 0, 0, 0], ["Rh", "1d", "1/3", "2/3", 0.5], ["F", "6l", 0.0335, 0.3677, 0.2725]], "relaxed_in": "r²SCAN", "starting_structure": "a calculated one from the Alexandria database"}, "values": {"mean_charges_e": {"Ca": 1.72, "Rh": 2.06, "F": -0.63}, "mean_basin_volumes_Å3": {"Ca": 12.1, "Rh": 10.4, "F": 15.2}}, "ground_state": {"method": "r²SCAN", "program": "our DFT code", "energy_above_hull_meV_per_atom": 0, "magnetic_order": "antiferromagnetic"}, "notes_on_the_results": {"notes": ["The remaining notes are on the crystal's structure and ground state.", "Without a U, the gap in r²SCAN of a compound with moments on an open d shell can be several times too narrow.", "The ground state leaves out spin–orbit coupling, which is strong on Rh, and can change or remove the moments, and with them the order and any gap."]}, "run_times": {"this_property": ["Our DFT code, r²SCAN single point with Bader charges (16 atoms, 196 k-points, spin-polarised): 25 s on 16 vCPUs (AMD EPYC)."]}}